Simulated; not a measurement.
{"property": "core-level binding energies and their shifts (XPS)", "surface": "hydroxylated α-Al₂O₃(0001), with 15.3 bridging OH per nm²", "species": "Hf(OMe)4 (tetramethoxohafnium), adsorbed whole. Its Hf is bonded to 3 O of the surface. It accepts 3 hydrogen bonds.", "structure_from": "r²SCAN+rVV10 in our DFT code relaxed it, after a search with a learned potential. It's the lowest structure found in which the adsorbate stays whole, and its reactions, which may lead lower, weren't searched for. In that functional it lies at -1.89 eV from the clean slab and the free adsorbate.", "series": ["Core levels after adsorption of compounds of Hf on hydroxylated α-Al₂O₃(0001), with 15.3 bridging OH per nm², changing the ligands", "Core levels after adsorption of the compounds M(OMe)4 on hydroxylated α-Al₂O₃(0001), with 15.3 bridging OH per nm², changing the central atom M", "Core levels after adsorption of Hf(OMe)4 on hydroxylated crystalline oxides, changing the oxide", "Core levels after adsorption of Hf(OMe)4 on the metals, nitrides and oxides that meet in selective deposition, changing the surface"], "slab": "The slab was cut from the bulk crystal, with 4 Al–O₃–Al layers, of which the lowest is held. Each outer Al was replaced by three H. Its back is bare and relaxed. Here its cell has 49 Al, 88 O, 33 H, Hf and 4 C in all, on 1.37 nm², which makes 0.73 of the added species per nm².", "definition": "A binding energy is the energy that takes one electron out of that atom's core shell, with the other electrons relaxed and the nuclei held, as in the main line of an X-ray photoelectron spectrum (XPS). It counts from the clean face's vacuum level, with the substrate's own lines held where they are on the clean face, as spectra are aligned in practice. A measured spectrum counts from the sample's Fermi level, and so lies several eV lower, so it's the distances between the lines here, the substrate's included, that compare with one. A shift is this line less the other, so that a positive one is a higher binding energy. Its initial-state part is the change in the depth of the shell's Kohn–Sham level without a hole, and its final-state part is the rest, which is negative where the hole is better screened. Satellites, multiplets and vibrations are left out.", "method": "Plane-wave PAW DFT in VASP 6.6.1, in r²SCAN, HSE06 and PBEsol, all on that one structure, with a cutoff of 450 eV, real-space projectors, Gaussian smearing of 0.05 eV, the Γ point, and the Coulomb kernel cut off across the vacuum. The PAW files are Al_GW, O, H, Hf_sv_GW and C. Each energy is the difference of two self-consistent total energies, with and without the hole (ΔSCF). The hole is spherical and has no spin, and the rest of the core is frozen. The runs have no spin. The electron leaves the slab. Our own classical correction turns the thin slab, with a hole in every cell, into a thick solid with one hole. It treats the hole as a charge in a layered dielectric (after Komsa and Pasquarello, Phys. Rev. Lett. 110, 095505, 2013), whose permittivity is the slab's own answer to a field in r²SCAN. With a hole the bands' fillings are held, with few or no empty bands, so VASP's warnings of too few bands and of their order are expected. The energy is minimised until a step gains under 3 meV, or for at most 16 steps (twice, if those still gain over 30), in PBEsol from the ground state's orbitals, and then in each other functional from the last one's. That aims at the state which grows out of the ground state, though where the hole pulls an empty level down, electrons can drift into it. Charges are Bader's, from critic2, and count the hole's own. They're only a rough guide to a shift, since a hole makes its atom's basin swell, and the border between two atoms of one element moves easily. So a species' gain of Bader electrons overstates what the hole draws from the slab, most of all where its atom is bonded to the surface. A bond here is a distance within about 0.4 Å of the sum of two covalent radii.", "scale": "The calculation gives only differences, so each functional is made to match one measured line of each element, which no shift depends on: Hf 4f7/2 at 14.2 eV from the Fermi level in hafnium (as given by the X-Ray Data Booklet), with HSE06 made to match r²SCAN on HfCl4 gas instead; O 1s at 539.9 eV in H2O gas (as given by Ozaki et al., 2016); C 1s at 290.84 eV in CH4 gas (as given by Wang and Chong, 2025); Al 2p3/2 at 72.7 eV from the Fermi level in aluminium (as given by Preobrajenski et al., 2021), with HSE06 made to match r²SCAN on AlCl3 gas instead. ", "known_errors": "Our lab check was on OH, water and small molecules on oxides, half of them on TiO₂. r²SCAN missed 14 measured shifts between two lines of one element in one sample by 0.30 eV on average, or 11% of their mean size (HSE06 by 0.31 eV and PBEsol by 0.29 eV), and by 1.1 at most, and had the right sign in 14 of the 14 of 0.2 eV or more. It missed 4 distances between lines of unlike elements by 0.34 eV on average, or 0.16% (HSE06 by 0.26 eV and PBEsol by 0.53 eV), and by 0.5 at most. That met our own marks. It had no case like this one, with such a species on this sort of substrate, so these values' errors may be larger. A transition metal's own line in a compound is less sure: r²SCAN missed 6 measured shifts of Ti, Cr, Fe and Co between gases by 0.45 eV on average, or 18% (HSE06 by 0.30 eV). The scale of Hf and Al is set in a metallic crystal, and carries over to other materials less well. On such scales r²SCAN's binding energies of gases were off from measurements by -0.1 to +0.1 eV for Sn, -1.2 to -0.3 eV for Ti, -1.1 to -0.3 eV for Cr, +0.3 to +0.4 eV for Fe and +0.2 to +0.9 eV for Co (at most 0.3%), and no other element was tested. A distance between such a line and another element's has that error too, and shifts between like compounds should be surer. On the molecules by which we chose the PAW files, r²SCAN's shifts differed on average from those of all-electron PySCF, whose whole core relaxes, by 0.04 eV for Hf (2%; 3 molecules; 0.25 eV in the final-state part alone), 0.03 eV for O (2%; 8 molecules; 0.05 eV in the final-state part alone), 0.05 eV for C (1%; 10 molecules; 0.03 eV in the final-state part alone) and 0.15 eV for Al (6%; 6 molecules; 0.09 eV in the final-state part alone). In tests on a few insulators and semiconductors, a line moved by 0.03 eV on average and 0.16 at most with the holes twice as far apart, at the same coverage (21 holes, in PBEsol); by 0.03 eV on average and 0.10 at most with a thicker slab (9 holes, in PBEsol); by 0.01 eV on average and 0.08 at most with a finer k-mesh (15 holes, in PBEsol); by 0.03 eV on average and 0.13 at most with a cutoff of 600 eV and exact projectors (9 holes, in r²SCAN). Between our thin slabs of one compound, the distance of the substrate's own lines from each other varies by up to about 0.4 eV (0.7 in SrTiO₃). No shift of a surface species from a free molecule was checked against measurements, and such a one also has the error of the face's vacuum level. The lines are for this coverage, and include the field of the species in the other cells. In three PBEsol tests outside metals, a quarter of the coverage moved a line by 0.14 to 0.37 eV, or 14 to 27% of the species' change to the vacuum level. A line also depends on its structure: bonds 0.02 Å shorter moved one molecule's Hf 4f by 0.22 eV.", "substrate": {"about": "Its own lines are of a hole on one atom near the clean slab's middle, which is only 4 Å under its outermost atoms, moved by their initial-state shifts to the mean of that element's atoms there.", "binding_energy_eV": {"Al 2p3/2": {"r²SCAN": 77.52, "HSE06": 77.42, "PBEsol": 77.28}, "O 1s": {"r²SCAN": 534.24, "HSE06": 534.16, "PBEsol": 534.34}}, "standard_deviation_of_those_atoms'_levels_in_r²SCAN_eV": {"Al": 0.13, "O": 0.04}, "electronic_permittivity_in_the_slab's_middle_in_r²SCAN": 3.2, "change_of_the_vacuum_level_from_the_clean_face's_in_r²SCAN_eV": 0.79}, "lines": [{"line": "Hf 4f7/2", "atom": "Hf1", "which_is": "Hf in Hf(OMe)4, bonded to 4 O, and to 3 O of the surface", "atoms_like_it_with_itself": 1, "bond_lengths_ang": {"O": [1.99, 2.01, 2.02, 2.05], "surface O": [2.38, 2.4, 2.58]}, "height_over_the_clean_face's_outermost_heavy_atom_ang": 2.0, "binding_energy_eV": {"r²SCAN": 20.14, "HSE06": 20.14, "PBEsol": 19.79}, "shifts": [{"from": "free Hf(OMe)4's Hf bonded to 4 O", "eV": {"r²SCAN": -1.39, "HSE06": -1.41, "PBEsol": -1.41}, "initial-state_part_in_r²SCAN_eV": -0.39, "final-state_part_in_r²SCAN_eV": -1.0}], "in_r²SCAN": {"bader_charge_without_and_with_the_hole_e": [2.63, 2.75], "species'_gain_of_bader_electrons_with_the_hole": 0.23, "correction_for_the_hole's_images_already_included_eV": 2.56}}, {"line": "O 1s", "atom": "O2", "which_is": "O in Hf(OMe)4, bonded to C and Hf", "atoms_like_it_with_itself": 1, "bond_lengths_ang": {"C": [1.4], "Hf": [1.99]}, "height_over_the_clean_face's_outermost_heavy_atom_ang": 3.9, "binding_energy_eV": {"r²SCAN": 534.49, "HSE06": 534.42, "PBEsol": 534.68}, "shifts": [{"from": "the substrate's own line", "eV": {"r²SCAN": 0.25, "HSE06": 0.27, "PBEsol": 0.34}, "initial-state_part_in_r²SCAN_eV": -0.02, "final-state_part_in_r²SCAN_eV": 0.27}, {"from": "free Hf(OMe)4's O bonded to C and Hf", "eV": {"r²SCAN": -2.39, "HSE06": -2.45, "PBEsol": -2.32}, "initial-state_part_in_r²SCAN_eV": -1.59, "final-state_part_in_r²SCAN_eV": -0.8}], "in_r²SCAN": {"bader_charge_without_and_with_the_hole_e": [-1.19, -0.7], "species'_gain_of_bader_electrons_with_the_hole": 0.14, "correction_for_the_hole's_images_already_included_eV": 2.7}}, {"line": "O 1s", "atom": "O3", "which_is": "O in Hf(OMe)4, bonded to C and Hf", "atoms_like_it_with_itself": 3, "bond_lengths_ang": {"C": [1.4], "Hf": [2.01]}, "hydrogen_bonds": ["accepted from O, 1.53 Å from the H"], "height_over_the_clean_face's_outermost_heavy_atom_ang": 2.2, "binding_energy_eV": {"r²SCAN": 535.08, "HSE06": 535.01, "PBEsol": 535.22}, "shifts": [{"from": "the substrate's own line", "eV": {"r²SCAN": 0.84, "HSE06": 0.86, "PBEsol": 0.88}, "initial-state_part_in_r²SCAN_eV": 0.59, "final-state_part_in_r²SCAN_eV": 0.25}, {"from": "free Hf(OMe)4's O bonded to C and Hf", "eV": {"r²SCAN": -1.81, "HSE06": -1.86, "PBEsol": -1.78}, "initial-state_part_in_r²SCAN_eV": -0.98, "final-state_part_in_r²SCAN_eV": -0.83}], "in_r²SCAN": {"bader_charge_without_and_with_the_hole_e": [-1.23, -0.71], "species'_gain_of_bader_electrons_with_the_hole": 0.14, "range_of_the_like_atoms'_initial-state_shifts_from_this_one_eV": [-0.13, 0.04], "correction_for_the_hole's_images_already_included_eV": 2.56}}, {"line": "C 1s", "atom": "C4", "which_is": "C in Hf(OMe)4, bonded to 3 H and O", "atoms_like_it_with_itself": 4, "bond_lengths_ang": {"H": [1.09, 1.1, 1.1], "O": [1.41]}, "height_over_the_clean_face's_outermost_heavy_atom_ang": 3.4, "binding_energy_eV": {"r²SCAN": 289.92, "HSE06": 289.91, "PBEsol": 289.89}, "shifts": [{"from": "free Hf(OMe)4's C bonded to 3 H and O", "eV": {"r²SCAN": -2.05, "HSE06": -2.09, "PBEsol": -2.04}, "initial-state_part_in_r²SCAN_eV": -1.19, "final-state_part_in_r²SCAN_eV": -0.86}], "in_r²SCAN": {"bader_charge_without_and_with_the_hole_e": [0.54, -0.55], "species'_gain_of_bader_electrons_with_the_hole": 0.09, "range_of_the_like_atoms'_initial-state_shifts_from_this_one_eV": [-0.05, 0.31], "correction_for_the_hole's_images_already_included_eV": 2.66}}, {"line": "O 1s", "atom": "O5", "which_is": "surface O bonded to H and 2 Al, and to Hf of the species", "atoms_like_it_with_itself": 3, "bond_lengths_ang": {"H": [0.98], "Al": [1.85, 1.99], "species Hf": [2.38]}, "hydrogen_bonds": ["donated to O, 2.16 Å from the H", "donated to O, 2.05 Å from the H"], "height_over_the_clean_face's_outermost_heavy_atom_ang": 0.0, "binding_energy_eV": {"r²SCAN": 535.78, "HSE06": 535.73, "PBEsol": 535.75}, "shifts": [{"from": "the substrate's own line", "eV": {"r²SCAN": 1.54, "HSE06": 1.57, "PBEsol": 1.41}, "initial-state_part_in_r²SCAN_eV": 1.03, "final-state_part_in_r²SCAN_eV": 0.51}], "in_r²SCAN": {"bader_charge_without_and_with_the_hole_e": [-1.5, -0.92], "range_of_the_like_atoms'_initial-state_shifts_from_this_one_eV": [-0.18, 0.15], "correction_for_the_hole's_images_already_included_eV": 2.31}}], "agreement_of_the_functionals": {"shifts_whose_sign_they_agree_on": 7, "shifts_whose_sign_they_disagree_on": 0, "their_mean_span": "0.08 eV, or 6% of the shifts' mean size"}, "clean_face's_top_atoms'_binding_energies_in_r²SCAN_eV": ["O bonded to H and 2 Al, 0.0 Å deep: 535.89", "O bonded to 4 Al, 2.2 Å deep: 534.48"], "structure": {"about": "In Å, with z along the outward normal. The atoms with lines are numbered, and the rest of the species and the slab's nearest atoms follow.", "cell_ang": [[12.576, 0.0, 0.0], [-6.288, 10.891, 0.0], [0.0, 0.0, 23.0]], "atoms": ["Hf1 0.00 0.00 0.00", "O2 0.00 -0.04 1.99", "O3 -0.40 1.96 0.26", "C4 2.59 -1.15 1.42", "O5 1.15 0.83 -1.92", "C -1.04 0.33 2.84", "H -1.92 0.72 2.30", "H -1.38 -0.53 3.44", "H -0.71 1.11 3.54", "C -1.78 -2.29 1.13", "O -1.60 -1.26 0.18", "H -1.79 -3.27 0.62", "H -0.98 -2.30 1.87", "H -2.74 -2.17 1.65", "O 1.86 -0.73 0.29", "H 3.54 -0.59 1.48", "H 2.83 -2.22 1.34", "H 2.02 -0.98 2.34", "C -0.07 2.91 1.24", "H 0.64 2.51 1.97", "H 0.37 3.80 0.77", "H -0.97 3.23 1.78", "H 1.87 1.48 -1.83", "H -0.46 2.59 -1.13", "H -2.11 -1.94 -1.16", "H 3.01 -0.93 -1.10", "Al 1.62 -0.67 -2.90", "Al -0.22 1.42 -3.23", "H 0.95 -2.20 -1.21", "O -1.34 0.38 -1.96", "H -1.33 -0.57 -2.20", "O -0.51 2.85 -2.09", "H -3.64 -0.43 -1.08", "O -2.41 -2.27 -2.04", "O 0.48 -1.69 -1.89", "O 0.20 -0.20 -4.10", "O 3.12 -1.14 -2.04", "H 2.34 3.74 -1.09", "O 2.70 0.28 -4.12", "H 3.54 5.68 -1.12", "O 0.97 2.54 -4.13", "O 2.20 3.50 -2.01", "O 4.02 1.30 -1.97", "O -0.45 -4.10 -1.95", "H 4.33 1.00 -1.11", "O 0.26 5.51 -1.95"]}, "run_times": ["the ground state of a slab in VASP, in PBEsol and then r²SCAN and then HSE06, with its answer to a field (175 atoms): 2,423 s on 16 vCPUs (AMD EPYC).", "a core hole of a slab in VASP, in PBEsol and then r²SCAN and then HSE06, 5 runs (175 atoms): 969 to 2,217 s each on 16 vCPUs (AMD EPYC, Intel Xeon)."]}